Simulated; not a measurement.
{"formula": "Ca3La2Pt2", "space_group": "C2/m", "property": "relaxed structure and formation energy", "method": {"name": "r²SCAN", "program": "dft", "known_error": "On alloys and other crystals with few anions or none in our tests, it missed measured formation enthalpies by 0.05 eV per atom and volumes by 1.5% on average. Its competing phases and elements may have used any of our builds. Put on one zero, their energies agreed within 0.13 meV per atom in nine of ten, but about one magnetic run in fifty ended in another state."}, "notes": ["DFT took every step of the relaxation. No distortion of lower symmetry was looked for, except any that an order of spins or orbitals brings, so the crystal may be unstable against one.", "In our tests the cohesive energies of 22 transition metals missed by 0.4 eV per atom on average, and a compound carries its elements' errors in proportion.", "The states at the Fermi level are averaged over about 0.1 eV.", "A label such as Ca1 counts that element's sites, in the structure's order.", "The formation energy is relative to fcc Ca, double hcp La and fcc Pt."], "caution": "Some of these results are doubtful; see the notes after them.", "values": {"formation_energy_eV_per_atom": -0.715, "cohesive_energy_eV_per_atom": 4.35, "band_gap_eV": 0.0, "states_at_fermi_level_per_eV_per_atom": 0.85, "unenhanced_sommerfeld_coefficient_mJ_per_K2_per_mol_of_atoms": 1.99, "density_g_per_cm3": 6.02, "volume_Å3_per_atom": 31.05, "magnetic_order": "antiferromagnetic", "kind_of_order_is_decided_in_this_method": true, "net_moment_μB_per_formula_unit": 0.0, "dimensions_of_bonding": 3, "is_polar": false, "nearest_neighbours_Å": {"La–Pt": 2.84, "Ca–Pt": 3.09}, "neighbours": {"Ca1": "4 Pt at 3.12 Å, 2 Ca at 3.48 Å and 4 La at 3.76 Å", "Ca2": "3 Pt (2 at 3.09 and 1 at 3.46 Å), 6 Ca at 3.48 to 4.05 Å and 3 La (2 at 3.86 and 1 at 3.89 Å)", "La": "3 Pt (2 at 2.84 and 1 at 3.26 Å, the nearest two 91° apart), 5 Ca (2 at 3.76, 2 at 3.86 and 1 at 3.89 Å) and 2 La at 3.80 Å", "Pt": "3 La (2 at 2.84 and 1 at 3.26 Å) and 5 Ca (2 at 3.09, 2 at 3.12 and 1 at 3.46 Å)"}, "energy_above_hull_meV_per_atom": null}, "structure": {"cell": {"a": 13.067, "b": 4.048, "c": 8.757, "beta": 110.21}, "sites": [["Ca", "2a", 0, 0, 0], ["Ca", "4i", 0.127, 0, 0.4211], ["La", "4i", 0.3312, 0, 0.1865], ["Pt", "4i", 0.3202, 0, 0.8084]], "relaxed_in": "r²SCAN", "before_relaxation": {"source": "a calculated one from the Alexandria database", "space_group": "C2/m", "cell": {"a": 13.02, "b": 4.079, "c": 8.777, "beta": 111.52}, "sites": [["Ca", "2a", 0, 0, 0], ["Ca", "4i", 0.1277, 0, 0.4249], ["La", "4i", 0.3335, 0, 0.1861], ["Pt", "4i", 0.3183, 0, 0.805]]}}, "notes_on_the_results": {"notes": ["The energy above the hull has no value, since the competing phases weren't searched for spins that no one atom holds, which could lower them too. Nor were the elements, so the formation energy may be too low. The crystal's state without spin lies at least 64 meV per atom above the hull, by our list of measured and predicted phases in the same method, and perhaps much more.", "Started from a learned potential's guess instead, DFT relaxes the crystal into another form, which isn't clearly lower.", "The spin density's absolute value adds up to 1.27 μB per formula unit, and the moments within atomic spheres, without their signs, to 0.15. Before it's relaxed, this state lies 6.6 meV per atom below the one without spin. Another pattern of the spins is too close in energy to rank, so the pattern is in doubt, and with it the bands near the Fermi level. DFT often gives a metal weak moments that the real one lacks, so this one's may not be real.", "The lowest ferrimagnetic state lies 2.8 meV per atom above this one, with the full k-points and before either is relaxed.", "Its bands and formation energy have no values with spin–orbit coupling, since the run with it ended with other moments than the run without, which may or may not be the coupling's doing. Those runs have no gap, with the coupling or without it."]}, "run_times": {"relaxation_and_ground_state": ["The learned potential PET-MAD, first guess at the structure, which DFT may not use (7 atoms): 10 s on 4 vCPUs (Intel Xeon).", "r²SCAN single point, 15 runs (7 atoms): from 18 s (144 k-points, light settings) to 3.3 min (144 k-points, spin-polarised, light settings) on 4 vCPUs (Intel Xeon), summing to 20 min.", "r²SCAN single point, 7 runs: from 5 s (7 atoms, 432 k-points) to 76 s (14 atoms, 96 k-points, spin-polarised, light settings) on 16 vCPUs, summing to 3.1 min.", "r²SCAN relaxation, 3 runs (7 atoms): from 7 s (200 k-points, 5 steps) to 69 s (180 k-points, spin-polarised, 8 steps) on 16 vCPUs, summing to 99 s.", "r²SCAN relaxation (7 atoms, 81 k-points, 4 steps): 28 s on 4 vCPUs (Intel Xeon).", "r²SCAN single point, 24 runs: from 11 s (7 atoms, 80 k-points, light settings) to 7.7 min (7 atoms, 960 k-points, spin-polarised) on 4 vCPUs (Intel Xeon), summing to 50 min.", "r²SCAN relaxation (14 atoms, 96 k-points, spin-polarised, 5 steps): 4.8 min on 4 vCPUs (Intel Xeon).", "r²SCAN single point with band energies (14 atoms, 216 k-points, bands at 176 k-points, spin-polarised): 2.2 min on 16 vCPUs (Intel Xeon).", "r²SCAN single point with density of states (14 atoms, 48 k-points, 384-point k-mesh for the density of states, spin-polarised): 4.2 min on 4 vCPUs (Intel Xeon).", "r²SCAN+SOC single point with density of states (14 atoms, 48 k-points, 384-point k-mesh for the density of states): 23 min on 16 vCPUs (Intel Xeon).", "Together these used 13 vCPU-hours."]}}